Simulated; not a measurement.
{"formula": "Sr3Pt4Ga4", "space_group": "I-43m", "property": "optical response and colour of a metal", "method": {"name": "r²SCAN", "program": "dft", "known_error": "In our tests on 21 metals, its reflectance near 633 nm missed the measured one by 4 percentage points in the median, but by 19 to 28 in copper, TiN and AuAl₂, and in an earlier test by 38 in VN."}, "notes": ["The spectrum is that of independent particles, without local fields or spin–orbit coupling. The free electrons' damping isn't calculated, but taken as 0.1 eV. The transitions between bands are smeared by 0.1 eV, and their lifetimes, which would smooth peaks and dips, are left out.", "A reflectance is a flat surface's at normal incidence, and the colour is that of its mirror reflection in daylight. They and ε are means over polarisations. The film is free-standing and has that mean ε, and the sunlight is AM1.5G. The sphere is far smaller than the wavelength, and a value for a range is a mean over photon energy. The dip is the lowest clear local minimum from 390 to 750 nm, and its place is only rough.", "The lowest plasmon is taken as the first energy at which ε₁ rises through zero with an ε₂ under 2, or under 5 if that zero is sharp. The strongest peak of energy loss can lie far higher. Over 8 eV ε₁ often grazes zero, so the plasmon can be many eV wide, and another zero could have counted. Its energy hasn't been tested against measurement."], "values": {"unscreened_plasma_energy_of_free_electrons_eV": 2.42, "lowest_plasmon_eV": 12.23, "interband_onset_eV": null, "reflectance_percent": {"450 nm": 36, "550 nm": 45, "633 nm": 50, "650 nm": 50}, "permittivity_at_633_nm": {"ε1": -3.0, "ε2": 10}, "dip_in_reflectance": {"wavelength_nm": 410, "reflectance_percent": 34}, "interband_ε2": {"0.5 eV": 66, "0.75 eV": 61, "1 eV": 45, "1.25 eV": 32, "1.5 eV": 19, "2 eV": 10, "3 eV": 7.9, "5 eV": 6.2}, "plasmonic_quality_−ε1/ε2_at_633_nm": 0.3, "colour_CIELAB": {"L*": 73, "a*": 3, "b*": 11, "C*": 12}, "sunlight_absorbed_by_an_opaque_piece_percent": 43, "daylight_through_a_10_nm_film_percent": 44, "absorption_of_a_small_sphere_in_water_um2_per_um3": {"400 to 700 nm": 26, "700 to 1350 nm": 5.7}, "mean_interband_ε2_from_800_to_2500_nm": 44}, "structure": {"cell": {"a": 7.839}, "sites": [["Sr", "6b", 0, 0.5, 0.5], ["Pt", "8c", 0.1357, 0.1357, 0.1357], ["Ga", "8c", 0.3139, 0.3139, 0.3139]], "relaxed_in": "r²SCAN", "starting_structure": "a calculated one from the Alexandria database"}, "ground_state": {"method": "r²SCAN", "program": "dft", "energy_above_hull_meV_per_atom": 22, "magnetic_order": "none"}, "notes_on_the_results": {"notes": ["The mean ε₁ first rises through zero at 0.35 eV, but with an ε₂ of 80 that is too damped to count as a plasmon. The lowest zero that is sharp, or has little loss, is the plasmon at 12.23 eV.", "Up to 8 eV, the mean ε₂ of the transitions between bands has a local peak of 11 at 3.2 eV. It is already over 1 at 0.3 eV, the lowest energy that is looked at, so no onset is given. A clear window, in which it stays under 1 just above the plasmon, is looked for only where the plasmon lies under 5 eV.", "Between 0.5 and 5 eV, a small sphere of it in water absorbs with its most prominent peak at 2.40 eV, where its cross-section for each volume is 30 μm² per μm³ and ε is −0.85 + 7.5i. By 5 eV that cross-section has risen further, to 59. The sphere's plasmon needs ε₁ near −3.5 and a small ε₂."]}, "run_times": {"this_property": ["r²SCAN single point with independent-particle optics (11 atoms, 7×7×7 k-mesh, 182 bands, k·p interpolation between the k-points): 2.2 min on 4 vCPUs (Intel Xeon)."]}}